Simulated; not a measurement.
{"material": "amorphous P₀.₉Be₀.₁O₂.₃₅ on 3C-SiC", "family": "amorphous insulators on silicon, germanium and other cubic channels", "design": {"channel": "3C-SiC", "host": "P", "guest": "Be", "share": 0.1, "nitrogen": 0}, "what": "one cell of amorphous P₀.₉Be₀.₁O₂.₃₅", "formula": "Be3O78P30", "method": "Quenched from the melt with the learned potential PET-MAD, which also gave the vibrations, and relaxed with its cell in r²SCAN (our DFT code). The gap with vibrations is from one snapshot, so its difference from the gap at rest is noisy. A gap is at Γ. It passes over one filled level for every 20 anions, and up to as many empty ones that are spread over fewer than ten atoms. The optical permittivity is from r²SCAN in VASP.", "check_against_measurements": {"summary": "This method failed its check, against internal photoemission from one group on 12 channels and photoemission from seven groups on silicon. Between channels, a change in the insulator's conduction edge over the channel's valence edge was 0.68 eV off (root mean square), where 0.5 was allowed and predicting no change gives 0.70. A change of insulator was 0.69 eV off for electrons, against 0.64, and 0.87 for holes, against 0.92. Without silica, both were about twice as far off as predicting no change. Against internal photoemission, the conduction edges of insulators other than silica lay 0.5 eV too low on silicon, on average, and 0.5 eV too high on germanium. Barriers for holes were 0.7 eV too high on average, and Al₂O₃'s and HfO₂'s on silicon 0.9 to 2.3 eV too high. Nine of the alloy channels weren't compared, SiGe among them. The channel's gap, which the barrier for electrons subtracts, is unchecked, as are the density, the permittivity and the bonds.", "properties": {}}, "caveats": ["By our own rule, a cell is partly crystallised if its cations' strongest Bragg peak is over half a perfect crystal's. Glassy ones have 0.15 to 0.4 of it, and some lie between.", "The hybrid's gaps of these glasses can miss those of real films by about 2 eV either way. Silica's is 9.9 eV against a measured 8.9 (Afanas'ev and Stesmans, 2000)."], "quench_ps": 14.1, "partly_crystallised": false, "density_g_cm3": 1.882, "optical_permittivity_zz": 1.983, "gap_ev": {"r2scan": 5.463, "hse06": 6.6, "dielectric_dependent_pbe0": 10.139, "dielectric_dependent_pbe0_with_vibrations": 9.477}, "cations": {"Be": {"anions_around": 4.0, "median_bond_angstrom": 1.626}, "P": {"anions_around": 4.0, "median_bond_angstrom": 1.582}}, "largest_force_left_ev_angstrom": 0.902, "structure_from_learned_potential": {"lattice_angstrom": [[12.986, 0.0, 0.0], [0.0, 12.986, 0.0], [0.0, 0.0, 12.986]], "sites_fractional": [["O", 0.5147, 0.101, 0.6279], ["Be", 0.451, 0.3721, 0.612], ["O", 0.6517, 0.6552, 0.3466], ["O", 0.9848, 0.3468, 0.2822], ["P", 0.4471, 0.9863, 0.9864], ["O", 0.3699, 0.2615, 0.8491], ["P", 0.0842, 0.2338, 0.4694], ["O", 0.1552, 0.9988, 0.5597], ["O", 0.0645, 0.5105, 0.9821], ["P", 0.4487, 0.4467, 0.401], ["O", 0.8262, 0.1143, 0.4361], ["O", 0.5933, 0.7469, 0.7249], ["O", 0.4086, 0.2593, 0.6144], ["P", 0.3102, 0.6095, 0.0784], ["O", 0.0874, 0.1538, 0.0471], ["O", 0.133, 0.1989, 0.8679], ["O", 0.7552, 0.4906, 0.3466], ["P", 0.5521, 0.4512, 0.8035], ["Be", 0.1639, 0.4594, 0.0136], ["O", 0.0552, 0.1504, 0.3839], ["O", 0.9102, 0.4245, 0.8988], ["P", 0.3597, 0.6341, 0.2964], ["P", 0.9692, 0.5346, 0.9199], ["O", 0.9722, 0.596, 0.827], ["P", 0.6535, 0.5325, 0.3311], ["O", 0.4174, 0.6653, 0.7607], ["O", 0.6876, 0.4176, 0.0659], ["O", 0.8996, 0.4442, 0.1391], ["P", 0.6405, 0.0266, 0.0927], ["P", 0.6659, 0.5165, 0.1114], ["O", 0.6672, 0.1333, 0.106], ["O", 0.5922, 0.5681, 0.7735], ["O", 0.5292, 0.7502, 0.4716], ["O", 0.5496, 0.7055, 0.9032], ["O", 0.1786, 0.0473, 0.2647], ["O", 0.4386, 0.3637, 0.3269], ["O", 0.5785, 0.9281, 0.6729], ["O", 0.3514, 0.9327, 0.0004], ["O", 0.8888, 0.5781, 0.0048], ["P", 0.6406, 0.9795, 0.8826], ["O", 0.5019, 0.4132, 0.7067], ["P", 0.8838, 0.5666, 0.1255], ["P", 0.5206, 0.6791, 0.0194], ["O", 0.4734, 0.6878, 0.2897], ["O", 0.1694, 0.1444, 0.6948], ["O", 0.1916, 0.1904, 0.5137], ["O", 0.4178, 0.6191, 0.0131], ["P", 0.1585, 0.2252, 0.9827], ["P", 0.577, 0.0063, 0.5818], ["O", 0.9987, 0.1114, 0.2085], ["O", 0.6041, 0.5928, 0.0415], ["O", 0.6634, 0.3971, 0.8113], ["O", 0.6916, 0.2872, 0.6492], ["P", 0.909, 0.3646, 0.793], ["O", 0.9486, 0.6292, 0.1897], ["O", 0.6717, 0.9492, 0.1826], ["O", 0.2692, 0.1799, 0.0006], ["O", 0.687, 0.9664, 0.9955], ["O", 0.6008, 0.8262, 0.3013], ["O", 0.5197, 0.0024, 0.0822], ["O", 0.4292, 0.4315, 0.5144], ["O", 0.6538, 0.0782, 0.8328], ["O", 0.6848, 0.8817, 0.8256], ["P", 0.557, 0.7298, 0.3658], ["O", 0.9533, 0.2716, 0.1082], ["O", 0.7069, 0.9702, 0.3714], ["P", 0.4205, 0.1564, 0.5674], ["P", 0.9722, 0.1523, 0.0963], ["P", 0.1637, 0.0956, 0.8055], ["O", 0.1274, 0.329, 0.4032], ["O", 0.6048, 0.5189, 0.2179], ["O", 0.6908, 0.0352, 0.5583], ["O", 0.1583, 0.434, 0.2349], ["O", 0.2663, 0.5091, 0.0374], ["O", 0.4993, 0.4523, 0.9017], ["P", 0.7194, 0.0795, 0.4403], ["P", 0.1025, 0.127, 0.2739], ["P", 0.6626, 0.8426, 0.7101], ["O", 0.3599, 0.5765, 0.1895], ["O", 0.8018, 0.2956, 0.2353], ["O", 0.5212, 0.9735, 0.4878], ["O", 0.2525, 0.7047, 0.0808], ["O", 0.2831, 0.0832, 0.8367], ["O", 0.3258, 0.0868, 0.603], ["O", 0.7516, 0.8327, 0.6452], ["O", 0.5278, 0.0099, 0.2974], ["O", 0.4372, 0.1054, 0.9491], ["O", 0.6249, 0.1392, 0.4126], ["O", 0.1405, 0.2392, 0.2363], ["P", 0.7389, 0.3403, 0.7352], ["P", 0.8957, 0.3394, 0.1964], ["Be", 0.5168, 0.0776, 0.4013], ["P", 0.6207, 0.9427, 0.293], ["O", 0.1513, 0.3352, 0.006], ["O", 0.3778, 0.5453, 0.3766], ["O", 0.2778, 0.7043, 0.3213], ["O", 0.5294, 0.7701, 0.084], ["O", 0.4309, 0.1472, 0.4534], ["O", 0.8177, 0.2799, 0.8114], ["P", 0.107, 0.3485, 0.2838], ["P", 0.5246, 0.6668, 0.7892], ["O", 0.0089, 0.3315, 0.7564], ["O", 0.8307, 0.4237, 0.7151], ["P", 0.346, 0.1669, 0.9018], ["O", 0.523, 0.9438, 0.9], ["P", 0.2046, 0.0937, 0.5882], ["O", 0.7639, 0.5848, 0.1422], ["O", 0.5638, 0.4974, 0.4026], ["O", 0.1014, 0.0058, 0.8229], ["O", 0.0054, 0.2557, 0.5436], ["O", 0.8986, 0.0919, 0.0398]]}, "structure_after_r2scan": {"lattice_angstrom": [[12.146, -1.583, 0.146], [-1.583, 12.585, 0.254], [0.146, 0.254, 12.939]], "sites_fractional": [["O", 0.4728, 0.0465, 0.607], ["Be", 0.5, 0.3323, 0.6155], ["O", 0.7177, 0.7076, 0.3073], ["O", 0.0386, 0.413, 0.3141], ["P", 0.421, 0.9403, 0.9552], ["O", 0.3607, 0.1358, 0.8042], ["P", 0.0104, 0.1612, 0.504], ["O", 0.0691, 0.943, 0.5929], ["O", 0.132, 0.5342, 0.9091], ["P", 0.4972, 0.4548, 0.4244], ["O", 0.8, 0.2056, 0.4466], ["O", 0.4849, 0.7179, 0.7564], ["O", 0.4228, 0.2232, 0.5712], ["P", 0.3527, 0.6125, 0.1293], ["O", 0.1048, 0.2075, 0.062], ["O", 0.1051, 0.1968, 0.8687], ["O", 0.8302, 0.5656, 0.3385], ["P", 0.5106, 0.4099, 0.8188], ["Be", 0.2381, 0.5039, 0.9538], ["O", 0.9915, 0.1026, 0.3955], ["O", 0.9415, 0.4408, 0.8423], ["P", 0.3887, 0.6243, 0.3438], ["P", 0.0236, 0.5574, 0.8773], ["O", 0.0184, 0.6447, 0.8034], ["P", 0.7191, 0.5809, 0.3207], ["O", 0.3546, 0.5723, 0.8819], ["O", 0.7347, 0.417, 0.0781], ["O", 0.9865, 0.5145, 0.1696], ["P", 0.6169, 0.0508, 0.0498], ["P", 0.7244, 0.5223, 0.1079], ["O", 0.6034, 0.1603, 0.0455], ["O", 0.5343, 0.543, 0.7893], ["O", 0.6163, 0.7782, 0.4559], ["O", 0.5565, 0.6815, 0.9231], ["O", 0.1392, 0.0648, 0.2651], ["O", 0.467, 0.3762, 0.3445], ["O", 0.5379, 0.8848, 0.6479], ["O", 0.3623, 0.8322, 0.9282], ["O", 0.9503, 0.5557, 0.9841], ["P", 0.6335, 0.0047, 0.8417], ["O", 0.4533, 0.3555, 0.7275], ["P", 0.9659, 0.6091, 0.0917], ["P", 0.5813, 0.6617, 0.0421], ["O", 0.5127, 0.689, 0.2955], ["O", 0.1297, 0.1039, 0.715], ["O", 0.1357, 0.1478, 0.5299], ["O", 0.4717, 0.585, 0.0908], ["P", 0.1777, 0.2498, 0.9606], ["P", 0.5417, 0.97, 0.5572], ["O", 0.9741, 0.1448, 0.2119], ["O", 0.6571, 0.5777, 0.0278], ["O", 0.6439, 0.4028, 0.8116], ["O", 0.634, 0.3255, 0.6344], ["P", 0.9058, 0.4032, 0.7318], ["O", 0.049, 0.7106, 0.1017], ["O", 0.6791, 0.0143, 0.1465], ["O", 0.2741, 0.1889, 0.9717], ["O", 0.6843, 0.0155, 0.9548], ["O", 0.6453, 0.865, 0.2707], ["O", 0.5001, 0.9556, 0.0519], ["O", 0.5007, 0.4286, 0.5373], ["O", 0.6867, 0.0809, 0.7592], ["O", 0.6219, 0.8797, 0.8211], ["P", 0.62, 0.759, 0.3466], ["O", 0.0164, 0.3372, 0.1388], ["O", 0.7184, 0.0453, 0.337], ["P", 0.3881, 0.1078, 0.5471], ["P", 0.9829, 0.2148, 0.107], ["P", 0.0765, 0.0734, 0.8264], ["O", 0.0337, 0.2856, 0.4688], ["O", 0.6632, 0.5331, 0.215], ["O", 0.668, 0.0331, 0.5348], ["O", 0.2166, 0.4254, 0.4137], ["O", 0.2674, 0.5348, 0.0684], ["O", 0.4669, 0.3841, 0.9244], ["P", 0.6972, 0.1227, 0.4333], ["P", 0.0689, 0.135, 0.2935], ["P", 0.597, 0.8102, 0.7192], ["O", 0.3428, 0.5572, 0.2452], ["O", 0.8391, 0.3383, 0.2479], ["O", 0.4868, 0.9295, 0.4605], ["O", 0.364, 0.7294, 0.1282], ["O", 0.1693, 0.0257, 0.885], ["O", 0.2726, 0.0526, 0.6079], ["O", 0.6916, 0.7762, 0.6767], ["O", 0.5159, 0.9991, 0.2728], ["O", 0.3436, 0.0225, 0.9763], ["O", 0.5839, 0.1423, 0.4112], ["O", 0.1336, 0.2595, 0.3064], ["P", 0.7093, 0.3712, 0.7179], ["P", 0.9533, 0.3976, 0.221], ["Be", 0.4771, 0.0388, 0.3838], ["P", 0.6313, 0.9824, 0.2608], ["O", 0.2159, 0.368, 0.9466], ["O", 0.4234, 0.5437, 0.4226], ["O", 0.3225, 0.6923, 0.3865], ["O", 0.6339, 0.7634, 0.0883], ["O", 0.3739, 0.0743, 0.4374], ["O", 0.793, 0.3025, 0.7596], ["P", 0.115, 0.3541, 0.3791], ["P", 0.4702, 0.6204, 0.8421], ["O", 0.9933, 0.3866, 0.6629], ["O", 0.8162, 0.4713, 0.6885], ["P", 0.296, 0.0962, 0.8984], ["O", 0.5063, 0.0082, 0.8664], ["P", 0.1435, 0.0484, 0.6077], ["O", 0.8399, 0.6141, 0.1175], ["O", 0.6247, 0.5362, 0.4034], ["O", 0.9617, 0.0115, 0.8432], ["O", 0.9289, 0.1189, 0.5865], ["O", 0.8909, 0.179, 0.0385]]}, "run_times": ["r²SCAN and HSE06 on the channel's crystal in our DFT code (8 atoms): 9 s on 16 vCPUs (AMD EPYC).", "melt, quench and vibrations of the glass with PET-MAD, 6 runs (111 atoms): 2,405 to 2,596 s each on 4 vCPUs (AMD EPYC).", "r²SCAN relaxation of the glass in our DFT code, 5 runs (111 atoms): 240 to 1,753 s each on 16 vCPUs (AMD EPYC, Intel Xeon).", "levels of the glass in our DFT code, once with HSE06 and twice with dielectric-dependent PBE0, 5 runs (111 atoms): 242 to 491 s each on 16 vCPUs (AMD EPYC).", "r²SCAN relaxation of the glass in our DFT code, with no result: 1,080 s on 16 vCPUs (AMD EPYC).", "melt and quench of the insulator on the channel with PET-MAD, 10 runs (240 atoms): 577 to 1,765 s each on 16 vCPUs (AMD EPYC, Intel Xeon).", "r²SCAN relaxation of the stack in our DFT code, 10 runs (240 atoms): 117 to 576 s each on 16 vCPUs (AMD EPYC, Intel Xeon)."]}